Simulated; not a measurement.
{"formula": "Ga(IO3)3", "space_group": "P6_3", "property": "point defect", "of": {"defect": "Cl on O's site", "site": ["O", "6c", 0.0482, 0.2207, 0.8928]}, "method": {"name": "r²SCAN supercell at one k-point, searched from several starting structures in PBEsol, corrected for its size, and set against HSE06's band edges", "program": "VASP 6.6.1, with our DFT code for the band edges and the permittivity, and pydefect 0.10.1 for the correction"}, "notes": ["The remaining notes are on the crystal's structure and ground state.", "The gap in r²SCAN is typically 20 to 30% too narrow, by our tests."], "caution": "Some of these results are doubtful; see the notes after them.", "values": {"host_band_gap_eV": 4.91, "stable_charges": [1, 0, -1], "transition_levels": [{"charges": "+1/0", "above_valence_band_eV": 2.86, "below_conduction_band_eV": 2.05}, {"charges": "0/-1", "above_valence_band_eV": 3.01, "below_conduction_band_eV": 1.89}], "formation_energy_with_fermi_level_at_valence_band_top_eV": {"+1": -0.16, "0": 2.7, "-1": 5.71}, "formation_energy_with_fermi_level_in_mid_gap_eV": 2.29, "growth_for_these_energies": {"chemical_potentials_from_elements_at_0_K_eV": {"Cl": -1.2, "O": 0.0}, "in_equilibrium_with": ["Cl₂ gas at 1000 K and 1 bar", "solid Ga₂O₃ from the Materials Project"]}, "unpaired_electrons": {"+1": 0, "0": 1, "-1": 0}, "capture_of_a_carrier": {"charge_before": 0, "captures": "hole", "zero_phonon_line_eV": 2.86, "relaxation_energy_eV": 1.45, "mean_phonon_energy_meV": 35, "huang_rhys_factor": 40.9, "classical_barrier_to_nonradiative_capture_eV": 0.34, "emission_peak_if_radiative_eV": 1.41, "emission_width_at_300_K_eV": 0.69}}, "structure": {"cell": {"a": 9.128, "c": 5.308}, "sites": [["Ga", "2b", "1/3", "2/3", 0], ["I", "6c", 0.0226, 0.3364, 0.642], ["O", "6c", 0.0482, 0.2207, 0.8928], ["O", "6c", 0.127, 0.5498, 0.7894], ["O", "6c", 0.1915, 0.7128, 0.2283]], "relaxed_in": "r²SCAN", "starting_structure": "a measured one from the Crystallography Open Database"}, "ground_state": {"method": "r²SCAN", "program": "our DFT code", "energy_above_hull_meV_per_atom": 0, "magnetic_order": "none"}, "notes_on_the_results": {"notes": ["Charges from +1 to −1 were calculated, in a supercell of 78 atoms whose images lie 10.6 Å apart. There, at one mean-value k-point, away from Γ, VASP relaxed 13 defect structures with PBEsol, and then, with r²SCAN, the best at each charge that the defect held. A relaxation stops, often at its first step in the second functional, once it is predicted to gain under 4 meV more in the first or 8 meV in the second, and that gain is counted. One that runs out of steps may have up to 50 meV left. The size correction (after Kumagai and Oba) uses a static permittivity of 6.7 to 8.8 by axis. Of three sites it is on the one that is lowest at a charge of +1, by 0.37 and 0.96 eV in PBEsol. Its other charges were started only there, and on another site its levels may differ.", "Aligned by the mean electrostatic potential, HSE06's valence-band top lies 0.66 eV below r²SCAN's, and its conduction-band bottom 0.31 eV above r²SCAN's, whose gap is 3.93 eV with the supercell's settings. These values leave out spin–orbit coupling, which narrows the ground state's gap by 0.06 eV. Unless it is said below, a deep level stays put while those edges move, so its depth changes by that edge's shift.", "At a charge of +1, it has 1 I at 2.37 Å, where O had 1 I at 1.79 Å, and lies 0.5 Å off the site. At a charge of 0, with one unpaired electron and 73% of the atoms' spin on one I and one Cl, it has 3 I at 2.70 to 3.02 Å and 7 O at 2.94 to 3.26 Å, where O had 3 I at 1.79 to 3.16 Å and 5 O at 2.69 to 3.23 Å, and lies 0.6 Å off the site. At a charge of −1, it has 3 I at 2.58 to 3.09 Å and 5 O at 2.95 Å, where O had 2 I at 1.79 to 2.68 Å and 1 O at 2.89 Å, and lies 0.9 Å off the site.", "By these energies the crystal can't form from I₂ and O₂ at 1000 K and 1 bar (−1.06 eV for I and −1.10 eV for O), so the growth that needs the least of those gases is taken, whether or not it is the best.", "At a charge of 0 the defect can capture a hole from the valence-band top, which frees 2.86 eV. The atoms then move, by 5.9 amu^½ Å in mass-weighted distance, and give 1.45 eV to phonons, so the emission peaks at 1.41 eV. Of that relaxation, 0.27 eV is the correction for the cell's size, mostly for the ions' polarisation beyond it. The motion and its forces are only those within the cell. By the forces that set off that motion, the phonons' mean energy is 35 meV, and so the Huang–Rhys factor is 41. That makes the band 0.53 eV wide at half its height in the cold, and 0.69 eV at 300 K. The two states' parabolas cross 0.34 eV up, which is the classical barrier to capture without light. Any error in HSE06's gap passes into these energies. Stiff modes rule the phonons' mean energy, so the Huang–Rhys factor is a lower bound. The hole is taken from its band's edge, though by this method it first traps itself in this crystal, by 0.68 eV, which would lower the zero-phonon line by as much. In our tests in GaN, this method's emission peaks were 0.15 to 0.9 eV too low.", "With the Fermi level less than 0.16 eV above the valence-band top its energy is below zero, so it would form until it had pushed the Fermi level back.", "The charge 0 is stable by only 0.08 eV, which is within this method's error, so it may not be stable at all. Only the nearest neighbours are listed, so longer bonds may be left out. HSE06 often makes so wide a gap too narrow, by a few tenths of an eV or, in the widest, by over 2 eV, so levels may lie further from one edge or both than is given, and one just inside the true gap may be missed. The edges' error also passes into the formation energies of charged states, and of those with a shallow or localised carrier."], "on_the_method": {"known_error": "Twenty donors' levels were 0.15 eV from measured ones on average, but the seven deeper than 0.1 eV were 0.4 off and the worst 1.4; formation energies were 0.5 eV off for Schottky and Frenkel pairs, nearly all in halides, and a like calculation of neutral oxygen vacancies was 0.8 eV off."}}, "run_times": {"this_property": ["Our DFT code, r²SCAN single point (26 atoms, 45 k-points): 16 s on 4 vCPUs (AMD EPYC).", "Our DFT code, HSE06 single point with band energies (26 atoms, 16 k-points, bands at 2 k-points): 63 s on 16 vCPUs (AMD EPYC).", "Our DFT code, r²SCAN single point with band energies (26 atoms, 96 k-points, bands at 4 k-points): 23 s on 4 vCPUs (AMD EPYC).", "Our DFT code, r²SCAN DFPT Γ-point phonons, permittivity and Born charges with their ground state (26 atoms, 45 k-points, further k-points of its own for the field's response): 76 s on 16 vCPUs (AMD EPYC).", "pydefect, finite-size charge corrections, 14 runs: 2 to 3 s each on 4 vCPUs, summing to 35 s.", "Its runs, timed or not, include those on the perfect crystal, and any on an element, but not those behind its hull of competing phases."]}}